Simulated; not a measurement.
{"step": "Si2H6* → SiH3SiH2* + H*", "covered_by": "(EtCp)*, 3 in the cell, or 1.9 a nm²", "abbreviations": {"EtCp": "ethylcyclopentadienyl, C7H9"}, "face": "CoSi(100)", "about": "Part of a network of reactions for the thermal atomic layer deposition of CoSi on itself. The slab was cut from the crystal at rev-vdW-DF2's lattice (a = 4.419 Å), and is 7.5 Å thick, with its lowest 50% of atoms held and Co and Si outermost. In rev-vdW-DF2 it had the lowest surface energy, by only 1 to 3%, of 29 endings of 6 low-index faces that aren't polar, each in its smallest cell, at chemical potentials midway between those of the film's equilibria with its two neighbouring solids. In rev-vdW-DF2's tests of this slab with Cl, CO and an adatom, a finer k-mesh than the energies' moved an energy of adsorption by up to 0.008 eV (0.5%), a wider cell (where the site was the same) by 0.005 eV (0.3%), and more held layers by 0.01 eV (0.7%), where the percentages are of those energies' mean size. The clean slab has no moment in rev-vdW-DF2, but r²SCAN+rVV10 has a magnetic state that is 20 meV an atom lower, which isn't used.", "method": "Plane-wave PAW DFT in our DFT code. rev-vdW-DF2 made the structures and vibrations, from starts that learned potentials proposed, and r²SCAN+rVV10, optB88-vdW and RPBE are single points on those structures. optB88-vdW is close kin to rev-vdW-DF2, so their agreement shows little. RPBE has no dispersion, so it binds large fragments too weakly, to the slab and to each other. A star marks what is adsorbed. Energies are electronic, with no zero-point energy unless they say so. PET-MAD ran with D3 dispersion. The slab is Co64Si64, with its lowest 64 atoms held, in a cell of 1.56 nm² by 25 Å, with a dipole correction. Its k-mesh is 2×2 shifted for structures and 2×2 shifted for energies, which are extrapolated from a Gaussian smearing of 0.2 eV. Each energy had a search for lower electronic states. rev-vdW-DF2's also tested for a magnet, and the other methods have spin only where it found one. In a bond or a structure the slab's atoms are marked (s) and the layer's (l), and z is from the slab's highest atom under the layer alone. Atoms count as bonded within 1.22 times the sum of their covalent radii plus 0.1 Å, and hollows of different stacking aren't told apart. Wavenumbers are with the slab held still, so by the reduced mass the stretch of a bond to one of its atoms is too low, by up to about half where that atom is much the lighter. The layer is held still too, so the stretch of a heavy atom's bond to one of its light atoms can be several times too low. The layer's copies are spectators, and whatever the equation names is added to them. Every structure has that same count, which stay whole on the slab but are arranged anew, and its energy is taken against the layer alone, as its own search arranged it, which needn't be the lowest way. What is added can squeeze the spectators into the rest of a small cell, which can cost more than on a wide face at this coverage. Only a metal atom that is added, bare or in a complex, may bond to spectators, and not if one of its ligands is their like. Any other bond to one counts as another species, and so as another step. Whether such a layer would form, or last at a process's temperature, isn't tested here. Each reactant and product is at its lowest found, in a cell of its own with the whole layer. But Si2H6* was sought by landing the free molecule, so a lower form may lie behind a barrier. A path may pass through such a form, and the values still count from the given one.", "the_layer_alone_in_rev-vdW-DF2": {"copies_by_their_bonds": {"C to 1 Co (×2); C to 1 Si": 3}}, "search": "The learned potential PET-MAD began 18 scans and 40 guesses with the bonds half made, tried tops in 64 further arrangements of the spectators, and refined the lowest. DFT tried 3 of its lowest paths, and a lower one may exist. Moves between sites, of the spectators too, are taken to be faster than the step.", "known_errors": ["Against 15 barriers of small molecules on Ru, Rh, Ir and NiAl, derived from measurements (three are those of functionals that match molecular beams, one of them RPBE), the mean absolute error was 0.41 eV (46% of the mean size) in rev-vdW-DF2, 0.50 (55%) in r²SCAN+rVV10, 0.35 (39%) in optB88-vdW and 0.16 (18%) in RPBE. On average rev-vdW-DF2 put the 7 from the gas 0.56 eV (77%) too low, the 5 splittings on the surface 0.29 eV (31%) too low and the 3 recombinations 0.28 eV (22%) too high. In rev-vdW-DF2, 29 differences between them of over 0.2 eV (0.87 on average) were 58% off, and 86% had the right sign. So rev-vdW-DF2 missed our pass mark (0.2 eV and 25%, with differences under 50% off and 85% right in sign). RPBE met it. Trends between faces are barely tested. No measured case had a halogen, a precursor or a large ligand, or was on Mo or a silicide.", "That check is of clean faces. Among spectators only two values were checked, water's binding among O on Ru and CO's barrier to burning among O on Rh (with 0.44 of a layer, against the measured 0.5), and the mean absolute error was 0.18 eV (20% of the mean size) in rev-vdW-DF2, 0.33 (37%) in r²SCAN+rVV10, 0.18 (21%) in optB88-vdW and 0.27 (30%) in RPBE. These are too few for a pass.", "A lower arrangement may exist. A fragment that is no step's reactant has seldom had such a start.", "Of 161 random states and tops on covered faces, a search twice as long from another seed found one lower by over 0.1 eV for 29 (18%), by 1.12 eV at most, and only a higher one for 25. It found one for 1 of the 2 that had none.", "In 14 random cases with no spin in the narrower cells, VASP's r²SCAN+rVV10 gave the saddles' heights over their two ends within 0.008 eV of this program's on average (1.0% of their mean size), and 0.04 eV at worst."], "outcome": "The top is a saddle that was converged on DFT's forces, with a negative curvature along its mode. DFT relaxations from its two sides gave the structures before and after it. Those could stop at 0.05 eV/Å, so either may be a shelf and no true minimum.", "top_above_the_reactants_eV": {"covered": {"rev-vdW-DF2": 0.26, "r²SCAN+rVV10": 0.23, "optB88-vdW": 0.33, "RPBE": 0.39, "range": "0.16 eV, 53% of their mean size (0.10 eV without RPBE)"}}, "top_above_the_free_molecule_eV": {"covered": {"rev-vdW-DF2": -2.13, "r²SCAN+rVV10": -2.41, "optB88-vdW": -1.92, "RPBE": -0.77, "range": "1.64 eV, 91% of their mean size (0.49 eV without RPBE)", "signs": "agree"}, "clean": {"rev-vdW-DF2": -2.06, "r²SCAN+rVV10": -2.46, "optB88-vdW": -1.82, "RPBE": -1.09}}, "top_above_the_products_eV": {"covered": {"rev-vdW-DF2": 0.67, "r²SCAN+rVV10": 0.82, "optB88-vdW": 0.62, "RPBE": 0.67, "range": "0.20 eV, 29% of their mean size (0.20 eV without RPBE)"}, "clean": {"rev-vdW-DF2": 0.71, "r²SCAN+rVV10": 0.75, "optB88-vdW": 0.62, "RPBE": 0.65}}, "reaction_energy_eV": {"covered": {"rev-vdW-DF2": -0.41, "r²SCAN+rVV10": -0.59, "optB88-vdW": -0.28, "RPBE": -0.28, "range": "0.31 eV, 79% of their mean size (0.31 eV without RPBE)", "signs": "agree"}}, "rise_of_the_top_from_the_clean_face_eV": {"rev-vdW-DF2": -0.07, "r²SCAN+rVV10": 0.05, "optB88-vdW": -0.1, "RPBE": 0.32, "range": "0.42 eV, 311% of their mean size (0.15 eV without RPBE)", "signs": "differ"}, "entrance": "PET-MAD pressed the molecule through the layer onto the slab and lifted it off in several ways, and DFT relaxed only the highest point of the lowest one or two, with the height of its centre held and springs that keep its bonds from stretching far, which can raise it. A point whose layer then moved by over 0.8 Å is passed over, so the easiest way in may be lower. It lay 6.2 Å from the slab, and at -0.09 eV against the free molecule in rev-vdW-DF2. So no clear barrier over the gas was seen, but the potential may hide one further in. The layer moved by up to 0.3 Å in that relaxation, so a point further in may lie higher.", "rates": {"about": "By transition-state theory, at kT/h over the highest in free energy of the top and the two sides, with no tunnelling, diffusion or count of equivalent paths. Where two fragments meet, a constant is per site, and is to be multiplied by both coverages. The adsorbate's atoms vibrate harmonically on a rigid slab, with imaginary modes and those under 50 cm⁻¹ raised to that, which understates the entropy of what is loosely bound. They leave out the layer's own vibrations and the entropy of its arrangements.", "°C": [200, 300, 400], "forward": {"rev-vdW-DF2_zero_point_change_to_the_top_eV": -0.09, "rev-vdW-DF2_prefactor_over_the_top_at_300_°C_per_s": "8.1e+12", "log10_rate_constant_per_s": {"rev-vdW-DF2": [11.0, 11.4, 11.7], "r²SCAN+rVV10": [11.3, 11.7, 11.9], "optB88-vdW": [10.3, 10.8, 11.2], "RPBE": [9.6, 10.3, 10.7], "range": [1.7, 1.4, 1.2], "range_without_RPBE": [1.0, 0.9, 0.7]}}, "backward": {"rev-vdW-DF2_zero_point_change_to_the_top_eV": -0.04, "rev-vdW-DF2_prefactor_over_the_top_at_300_°C_per_s": "9.9e+12", "log10_rate_constant_per_s": {"rev-vdW-DF2": [6.3, 7.5, 8.4], "r²SCAN+rVV10": [4.6, 6.1, 7.2], "optB88-vdW": [6.9, 8.0, 8.8], "RPBE": [6.3, 7.5, 8.3], "range": [2.3, 1.9, 1.6], "range_without_RPBE": [2.3, 1.9, 1.6]}}, "from_the_gas": {"about": "Of an ideal gas that is trapped at every collision, and then either leaves or takes this step, on 15 sites a nm². It assumes a free way to where the path begins, which may be a ready hole in the layer, so the real chance may be orders of magnitude lower.", "collisions_per_site_and_s_at_10_Pa": [10000.0, 9300.0, 8600.0], "log10_chance_per_collision_if_the_way_in_is_free": {"rev-vdW-DF2": [0.0, 0.0, 0.0], "r²SCAN+rVV10": [0.0, 0.0, 0.0], "optB88-vdW": [0.0, 0.0, 0.0], "RPBE": [0.0, 0.0, 0.0], "range": [0.0, 0.0, 0.0], "range_without_RPBE": [0.0, 0.0, 0.0]}}}, "in_rev-vdW-DF2": {"apart": {"Si2H6*": "Si to 1 Co (×2); H to 1 Co (×2)", "H*": "H to 1 Co", "SiH3SiH2*": "Si to 2 Co and 3 Si; H to 1 Co (×2); Si to 1 Co and 1 Si"}, "along_the_path": {"before": {"eV_against_the_top_on_the_structures_mesh": -0.27, "parting_Si1–H4_Å": 1.82, "bonded": "Si to 1 Co and 1 Si; H to 1 Co (×2); Si to 1 Co"}, "top": {"eV_against_the_top_on_the_structures_mesh": 0.0, "parting_Si1–H4_Å": 2.75, "bonded": "Si to 1 Co and 1 Si; H to 1 Co (×2); Si to 1 Co"}, "after": {"eV_against_the_top_on_the_structures_mesh": -0.01, "parting_Si1–H4_Å": 2.92, "bonded": "Si to 1 Co and 1 Si; H to 2 Co; Si to 1 Co; H to 1 Co"}}, "at_the_top": {"bonds_to_the_slab_Å": {"Si1–Co(s)": [2.24], "Si1–Si(s)": [2.62], "H4–Co(s)": [1.55], "Si5–Co(s)": [2.32], "H7–Co(s)": [1.51]}, "own_bonds_Å": {"Si1–H2": 1.51, "Si1–H3": 1.6, "Si1–Si5": 2.4, "Si5–H6": 1.51, "Si5–H7": 1.87, "Si5–H8": 1.51}, "bader_charge_e": -0.36, "bader_charges_e": {"Si1": 1.17, "H2": -0.63, "H3": -0.65, "H4": -0.22, "Si5": 1.54, "H6": -0.66, "H7": -0.27, "H8": -0.66}, "work_function_eV": {"the_layer_alone": 4.06, "with_it": 4.25}, "wavenumbers_cm-1": "388i 121 156 186 234 271 360 385 408 415 435 567 620 643 712 760 895 904 1621 1689 1862 2023 2036 2079", "to_the_nearest_spectators_Å": ["H4–H(l) 2.23", "H3–H(l) 2.36", "Si5–H(l) 2.96"], "structure_Å": "Si1 0.00 0.00 1.84; H2 0.54 0.57 3.13; H3 -1.36 0.85 1.76; H4 2.38 0.57 0.61; Si5 -1.13 -2.11 2.00; H6 -0.08 -3.08 2.47; H7 -2.41 -3.31 1.33; H8 -2.04 -1.98 3.20; Si(s) -1.15 1.37 -0.08; Co(s) 1.03 0.34 -0.12; Co(s) -2.06 -2.75 -0.03; H(l) 3.01 2.17 2.03; H(l) -3.22 2.25 2.08; H(l) -4.04 -2.25 2.55"}}, "notes": ["Some of the clean face's values are from a cell of another width."], "doubts": ["Some of these results are doubtful; see the notes after them."], "notes_on_the_results": {"doubts": ["On PET-MAD 7 of 56 starts of Si2H6* broke up, so it may split where it reaches the slab, as most of those starts put it in a ready hole in the layer. Its state is only the lowest that stayed whole."]}, "run_times": ["a search for a fragment's layers with the learned potential PET-MAD (288 atoms): 15,707 s on 16 vCPUs (AMD EPYC).", "anneals by molecular dynamics, and relaxations with a learned potential, and not DFT (176 atoms): 137 s on one shared H100.", "relaxations with a learned potential, and not DFT (176 atoms): 2 s on one shared H100.", "rev-vdW-DF2 relaxation of a slab in our DFT code, 4 runs (176 atoms): 297 to 622 s each on 16 vCPUs (AMD EPYC).", "rev-vdW-DF2 single point on a slab in our DFT code, with a search for lower electronic states, 4 runs (176 to 184 atoms): 99 to 3,667 s each on 16 vCPUs (AMD EPYC, Intel Xeon).", "a search for a fragment's poses with the learned potential PET-MAD (136 atoms): 817 s on 16 vCPUs (AMD EPYC).", "a search for a step's saddles with the learned potential PET-MAD, 2 runs (136 to 184 atoms): 1,113 to 3,060 s each on 16 vCPUs (AMD EPYC, Intel Xeon).", "a search for a fragment's poses among spectators with the learned potential PET-MAD (184 atoms): 2,970 s on 16 vCPUs (Intel Xeon).", "rev-vdW-DF2 search for a saddle and its ends in our DFT code, with the learned potential PET-MAD choosing the steps (184 atoms): 4,046 s on 16 vCPUs (Intel Xeon).", "r²SCAN+rVV10 single point on a slab in our DFT code, with a search for lower electronic states, 2 runs (176 to 184 atoms): 226 to 273 s each on 16 vCPUs (AMD EPYC).", "optB88-vdW single point on a slab in our DFT code, with a search for lower electronic states, 2 runs (176 to 184 atoms): 111 to 169 s each on 16 vCPUs (Intel Xeon).", "RPBE single point on a slab in our DFT code, with a search for lower electronic states, 2 runs (176 to 184 atoms): 51 to 115 s each on 16 vCPUs (AMD EPYC, Intel Xeon).", "rev-vdW-DF2 force constants of an adsorbate by finite differences in our DFT code, 2 runs (184 atoms): 597 to 733 s each on 16 vCPUs (AMD EPYC)."]}